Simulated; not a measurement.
{"formula": "RbZn2(BO3)Br2", "space_group": "R32", "property": "electronic permittivity and Born charges", "method": {"name": "HSE06 perturbation theory, with the ions held, on the structure from r²SCAN", "program": "dft", "known_error": "In our tests of HSE06 on 19 crystals without moments, the electronic permittivity was typically 2% from the measured one, and at worst 35% too low."}, "notes": ["Those differ slightly, which adds to the error of any difference between the runs, and can by itself fail a check.", "The indices and the reflectance, at normal incidence, hold well below the gap and above the vibrations, and the polarisability is by Clausius and Mossotti's relation. A single permittivity is a mean over directions, and the single index and the reflectance follow from the mean electronic permittivity. The principal indices are listed lowest first, and the birefringence is their spread.", "Tensors have x along a and y in the plane of a and b, and a Born tensor is that of the atom at its site's listed position, with a row for each direction of the field.", "The structure's stability wasn't tested in HSE06.", "The remaining notes are on the crystal's structure and ground state.", "The gap in r²SCAN is typically 20 to 30% too narrow, by our tests."], "caution": "Some of these results are doubtful; see the notes after them.", "structure": {"cell": {"a": 4.986, "c": 29.466}, "sites": [["Rb", "3a", 0, 0, 0], ["Zn", "6c", 0, 0, 0.1902], ["B", "3b", 0, 0, 0.5], ["O", "9e", 0.2759, 0, 0.5], ["Br", "6c", 0, 0, 0.2717]], "relaxed_in": "r²SCAN", "starting_structure": "a calculated one from the Open Quantum Materials Database"}, "values": {"electronic_permittivity": 2.48, "refractive_index": 1.57, "principal_refractive_indices": [1.562, 1.562, 1.597], "birefringence": 0.035, "reflectance_below_the_gap": 0.05, "electronic_polarisability_Å3_per_formula_unit": 16.7, "electronic_permittivity_tensor": [[2.44, 0, 0], [0, 2.44, 0], [0, 0, 2.55]], "born_charges_e": [{"site": "Rb", "mean": 1.17, "tensor": [[1.16, 0, 0], [0, 1.16, 0], [0, 0, 1.2]]}, {"site": "Zn", "mean": 2.06, "tensor": [[1.98, 0.02, 0], [-0.02, 1.98, 0], [0, 0, 2.21]]}, {"site": "B", "mean": 2.11, "tensor": [[2.94, 0, 0], [0, 2.94, 0], [0, 0, 0.47]]}, {"site": "O", "mean": -1.81, "tensor": [[-2.68, 0, 0], [0, -1.66, -0.34], [0, -0.41, -1.08]]}, {"site": "Br", "mean": -0.99, "tensor": [[-0.78, 0, 0], [0, -0.78, 0], [0, 0, -1.43]]}]}, "ground_state": {"method": "r²SCAN", "program": "dft", "energy_above_hull_meV_per_atom": 0, "magnetic_order": "none"}, "notes_on_the_results": {"notes": ["The field's k-mesh was a little too coarse. So HSE06's response is corrected by two thirds of the change that r²SCAN shows from that mesh to a converged one, since HSE06's electronic permittivity changed by about that share in our tests. Uncorrected, the mean electronic permittivity is 2.47."]}, "run_times": {"this_property": ["HSE06 single point (9 atoms, 16 k-points): 12 s on 16 vCPUs (AMD EPYC).", "HSE06 DFPT permittivity and Born charges with their ground state (9 atoms, 16 k-points): 4.3 min on 16 vCPUs (AMD EPYC).", "r²SCAN DFPT permittivity and Born charges with their ground state (9 atoms, 16 k-points): 49 s on 4 vCPUs (AMD EPYC).", "r²SCAN DFPT permittivity and Born charges with their ground state (9 atoms, 49 k-points, further k-points of its own for the field's response): 20 s on 4 vCPUs (AMD EPYC).", "Together these used 77 vCPU-minutes."]}}